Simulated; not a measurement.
{"formula": "C10H11NO2S", "space_group": "P-1", "property": "band gap", "method": {"name": "HSE06, without phonons or spin–orbit coupling, but for the values that name the coupling", "program": "dft", "known_error": "In our tests on crystals of molecules or rare-gas atoms, HSE06's gap was 2 to 4.6 eV narrower than our G₀W₀'s and 3.8 narrower than one measured band gap, though 0.3 above one edge of absorption."}, "notes": ["HSE06's band edges were sought on its k-mesh, at points where the ground state's bands lie at or near their edges, and where its own levels pointed to a narrower gap. So a place that symmetry doesn't fix is usually taken from those bands, and is only rough.", "Coordinates of k are in the reciprocal axes of the conventional cell."], "structure": {"cell": {"a": 5.707, "b": 7.936, "c": 11.135, "alpha": 72.95, "beta": 86.91, "gamma": 77.58}, "sites": [["C", "2i", 0.0478, 0.4443, 0.3393], ["C", "2i", 0.0763, 0.2231, 0.9436], ["C", "2i", 0.078, 0.1568, 0.3002], ["C", "2i", 0.1402, 0.8581, 0.6395], ["C", "2i", 0.17, 0.3091, 0.2889], ["C", "2i", 0.1673, 0.574, 0.5984], ["C", "2i", 0.2629, 0.7247, 0.5876], ["C", "2i", 0.3259, 0.0208, 0.7851], ["C", "2i", 0.3808, 0.4087, 0.9085], ["C", "2i", 0.4166, 0.1809, 0.8015], ["H", "2i", -0.0177, 0.1594, 0.8926], ["H", "2i", 0.0422, 0.651, 0.0522], ["H", "2i", 0.1148, 0.1364, 0.0395], ["H", "2i", 0.1219, 0.5624, 0.3307], ["H", "2i", 0.1753, 0.0472, 0.2658], ["H", "2i", 0.2625, 0.47, 0.5581], ["H", "2i", 0.2597, 0.5386, 0.8682], ["H", "2i", 0.341, 0.3198, 0.243], ["H", "2i", 0.3907, 0.3804, 1.0102], ["H", "2i", 0.4297, 0.7398, 0.5387], ["H", "2i", 0.4411, 0.588, 0.1307], ["O", "2i", 0.3184, 0.8874, 0.8717], ["O", "2i", 0.4011, 0.7824, 0.2557], ["N", "2i", 0.2947, 0.2654, 0.8804], ["S", "2i", 0.257, 0.0525, 0.6259]], "relaxed_in": "r²SCAN+rVV10", "starting_structure": "a measured one from the Crystallography Open Database"}, "values": {"band_gap_eV": 4.53, "gap_type": "indirect", "valence_top_at": "zone-boundary point k = (0.5, 0, 0)", "conduction_bottom_at": "near k = (0.12, −0.1, 0.25)", "least_direct_gap_eV": 4.57, "least_direct_gap_at": "zone-boundary point k = (0.5, 0, −0.5)", "band_gap_with_spin_orbit_eV": 4.52}, "ground_state": {"method": "r²SCAN+rVV10", "program": "dft", "energy_above_hull_meV_per_atom": 202, "band_gap_eV": 3.58, "magnetic_order": "none"}, "notes_on_the_results": {"notes": ["The gap with spin–orbit coupling is HSE06's, less the 0.01 eV that the coupling takes from the gap in r²SCAN on this structure.", "The remaining notes are on the crystal's structure and ground state.", "Its volume ends 5% smaller than in the measured structure from which it began. The calculation leaves out thermal and zero-point expansion."]}, "run_times": {"this_property": ["HSE06 single point with band energies (50 atoms, 18 k-points, bands at 10 k-points): 29 s on 16 vCPUs (AMD EPYC).", "r²SCAN single point, 2 runs (50 atoms): 6 s (24 k-points) and 19 s (105 k-points) on 16 vCPUs (AMD EPYC).", "r²SCAN single point with band energies, 3 runs (50 atoms, 24 k-points): from 8 s (bands at 15 k-points) to 24 s (bands at 76 k-points) on 16 vCPUs, summing to 44 s.", "r²SCAN+SOC single point with band energies (50 atoms, 24 k-points, with a search for the band edges over many further k-points): 20 s on 16 vCPUs (AMD EPYC).", "Together these used 31 vCPU-minutes.", "Of these, the runs added for a study of the band edges with spin–orbit coupling (methods run: r²SCAN, r²SCAN+SOC) used 24 vCPU-minutes.", "A calculation may also rest on runs that weren't added for it."]}}